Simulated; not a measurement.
{"formula": "C8H12N6NiO2S2", "space_group": "P2_1/c", "property": "Bader charges", "method": {"name": "r²SCAN+rVV10, with Bader's analysis of the density", "program": "our DFT code", "known_error": "In our tests on over 100 crystals, our DFT code's and VASP's mean charges of an element differed by 0.01 e in the median, and by about 0.3 e at most, in perchlorates, where our DFT code's match a calculation with all the electrons."}, "notes": ["Sites are numbered by element in the order of the structure's list, and are given only where an element's atoms differ by 0.05 e or more.", "A Bader charge is not an oxidation state: in a salt it's usually smaller, and in an alloy it also counts how the atoms share the space.", "Our own script averages the atoms' charges, and gives any maximum of the density on a bond between two like atoms of a non-metal or metalloid to those atoms.", "The remaining notes are on the crystal's structure and ground state.", "Without a U, the gap in r²SCAN+rVV10 of a compound with moments on an open d shell can be several times too narrow.", "r²SCAN+rVV10 can choose the wrong magnetic order, or give one to a crystal that really has none."], "values": {"mean_charges_e": {"Ni": 1.4, "C": 0.78, "O": -1.31, "N": -1.43, "H": 0.09, "S": 1.27}, "charges_of_unlike_sites_e": {"C1": 1.77, "C2": 1.76, "C3": -0.22, "C4": -0.19, "N1": -1.4, "N2": -1.39, "N3": -1.5, "H1": 0.08, "H2": 0.08, "H3": 0.08, "H4": 0.13, "H5": 0.08, "H6": 0.08}, "mean_basin_volumes_Å3": {"Ni": 8.5, "C": 9.3, "O": 16.0, "N": 18.7, "H": 6.5, "S": 17.9}}, "structure": {"cell": {"a": 7.964, "b": 9.779, "c": 11.494, "beta": 128.73}, "sites": [["Ni", "2a", 0, 0, 0], ["C", "4e", 0.0851, 0.2026, 0.4499], ["C", "4e", 0.136, 0.0644, 0.3176], ["C", "4e", 0.2979, 0.1036, 0.7875], ["C", "4e", 0.372, 0.7347, 0.0018], ["O", "4e", 0.3081, 0.5185, 0.5633], ["N", "4e", 0.0197, 0.2028, 0.9724], ["N", "4e", 0.125, 0.0318, 0.2154], ["N", "4e", 0.1626, 0.092, 0.4383], ["H", "4e", 0.1979, 0.195, 0.7373], ["H", "4e", 0.201, 0.7127, 0.9363], ["H", "4e", 0.239, 0.0261, 0.7018], ["H", "4e", 0.3043, 0.065, 0.8794], ["H", "4e", 0.4085, 0.7193, 0.4335], ["H", "4e", 0.4644, 0.6413, 0.0557], ["S", "4e", 0.4373, 0.6478, 0.6449]], "relaxed_in": "r²SCAN+rVV10", "starting_structure": "a calculated one from the Materials Cloud three-dimensional crystals database, as copied in the data set Massive Atomic Diversity"}, "ground_state": {"method": "r²SCAN+rVV10", "program": "our DFT code", "energy_above_hull_meV_per_atom": 319, "magnetic_order": "antiferromagnetic"}, "notes_on_the_results": {"notes": ["The basins leave out 3% of the cell, where the density is under 0.001 electrons per bohr³.", "The remaining notes are on the crystal's structure and ground state.", "The spins lie 7.5 Å or more apart and hardly couple, so they would be paramagnetic at all but the lowest temperatures."]}, "run_times": {"this_property": ["Our DFT code, r²SCAN+rVV10 single point with Bader charges (62 atoms, 60 k-points, spin-polarised): 2.1 min on 16 vCPUs (AMD EPYC)."]}}